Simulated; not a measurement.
{"formula": "Na(H3PO4)(HSO4)", "space_group": "P2_1", "property": "Raman spectrum", "method": {"name": "harmonic modes at Γ, from force constants by displacements in r²SCAN+rVV10, and Born charges and Raman tensors by perturbation theory in r²SCAN, with Placzek's formula for a powder's areas at 532 nm and 300 K, off resonance", "program": "The DFT code, with our own scripts for the modes, their symmetries and their areas", "known_error": "In our tests on 40 insulators, half of 110 measured Raman lines were met within 1.4%, and nine in ten within 7%; the line of largest area was the one that is measured strongest in 8 of 10 crystals (whose spectra we took from memory), and no efficiency was set against a measured one."}, "notes": ["Strongest means of largest area. Widths aren't calculated, and a narrow line may stand taller.", "Only a few kinds of bond are examined in naming a mode's motion, so it may also stretch others.", "Stability away from Γ wasn't calculated.", "The remaining notes are on the crystal's structure and ground state.", "The gap in r²SCAN+rVV10 is typically 20 to 30% too narrow, by our tests."], "values": {"lines_allowed_by_symmetry": 87, "strongest_line_cm-1": 905, "strongest_line_percent_of_area": 15, "strongest_line_efficiency_1e-9_per_cm_per_sr": 35, "total_efficiency_1e-9_per_cm_per_sr": 240, "lines": [{"frequency_cm-1": 64, "symmetry": "B", "area_percent_of_strongest": 4, "kinetic_energy_and_motion": "O 82%"}, {"frequency_cm-1": 71, "symmetry": "A", "area_percent_of_strongest": 7, "kinetic_energy_and_motion": "O 60%, Na 23%"}, {"frequency_cm-1": 81, "symmetry": "A", "area_percent_of_strongest": 3, "kinetic_energy_and_motion": "O 77%"}, {"frequency_cm-1": 83, "symmetry": "B", "area_percent_of_strongest": 2, "kinetic_energy_and_motion": "O 77%"}, {"frequency_cm-1": 86, "symmetry": "A", "area_percent_of_strongest": 2, "kinetic_energy_and_motion": "O 73%"}, {"frequency_cm-1": 104, "symmetry": "A", "area_percent_of_strongest": 2, "kinetic_energy_and_motion": "O 68%, S 21%; shifts HSO₄ groups"}, {"frequency_cm-1": 106, "symmetry": "B", "area_percent_of_strongest": 1, "kinetic_energy_and_motion": "O 81%"}, {"frequency_cm-1": 108, "symmetry": "A", "area_percent_of_strongest": 4, "kinetic_energy_and_motion": "O 78%, P 17%"}, {"frequency_cm-1": 109, "symmetry": "B", "area_percent_of_strongest": 3, "kinetic_energy_and_motion": "O 77%"}, {"frequency_cm-1": 119, "symmetry": "A", "area_percent_of_strongest": 3, "kinetic_energy_and_motion": "O 81%"}, {"frequency_cm-1": 124, "symmetry": "B", "area_percent_of_strongest": 1, "kinetic_energy_and_motion": "O 77%"}, {"frequency_cm-1": 133, "symmetry": "A", "area_percent_of_strongest": 1, "kinetic_energy_and_motion": "O 53%, Na 35%"}, {"frequency_cm-1": 140, "symmetry": "B", "area_percent_of_strongest": "<1", "kinetic_energy_and_motion": "O 80%"}, {"frequency_cm-1": 144, "symmetry": "A", "area_percent_of_strongest": "<1", "kinetic_energy_and_motion": "O 59%, Na 31%"}, {"frequency_cm-1": 152, "symmetry": "A", "area_percent_of_strongest": "<1", "kinetic_energy_and_motion": "O 59%, Na 36%"}, {"frequency_cm-1": 159, "symmetry": "B", "area_percent_of_strongest": "<1", "kinetic_energy_and_motion": "Na 61%, O 30%"}, {"frequency_cm-1": 173, "symmetry": "B", "area_percent_of_strongest": 2, "kinetic_energy_and_motion": "O 83%"}, {"frequency_cm-1": 179, "symmetry": "B", "area_percent_of_strongest": 2, "kinetic_energy_and_motion": "O 79%"}, {"frequency_cm-1": 183, "symmetry": "A", "area_percent_of_strongest": 1, "kinetic_energy_and_motion": "O 59%, Na 30%"}, {"frequency_cm-1": 205, "symmetry": "B", "area_percent_of_strongest": 3, "kinetic_energy_and_motion": "O 70%, Na 20%"}, {"frequency_cm-1": 212, "symmetry": "A", "area_percent_of_strongest": "<1", "kinetic_energy_and_motion": "Na 47%, O 45%"}, {"frequency_cm-1": 213, "symmetry": "A", "area_percent_of_strongest": 2, "kinetic_energy_and_motion": "O 74%"}, {"frequency_cm-1": 218, "symmetry": "A", "area_percent_of_strongest": "<1", "kinetic_energy_and_motion": "O 55%, Na 35%"}, {"frequency_cm-1": 224, "symmetry": "B", "area_percent_of_strongest": "<1", "kinetic_energy_and_motion": "Na 53%, O 36%"}, {"frequency_cm-1": 238, "symmetry": "B", "area_percent_of_strongest": "<1", "kinetic_energy_and_motion": "Na 73%, O 23%"}, {"frequency_cm-1": 238, "symmetry": "A", "area_percent_of_strongest": 1, "kinetic_energy_and_motion": "O 69%, Na 24%"}, {"frequency_cm-1": 253, "symmetry": "B", "area_percent_of_strongest": "<1", "kinetic_energy_and_motion": "O 64%, Na 16%"}, {"frequency_cm-1": 360, "symmetry": "A", "area_percent_of_strongest": 4, "kinetic_energy_and_motion": "O 93%; bends H₃PO₄ groups"}, {"frequency_cm-1": 366, "symmetry": "B", "area_percent_of_strongest": 4, "kinetic_energy_and_motion": "O 94%; bends H₃PO₄ groups"}, {"frequency_cm-1": 384, "symmetry": "A", "area_percent_of_strongest": 4, "kinetic_energy_and_motion": "O 93%; bends H₃PO₄ groups"}, {"frequency_cm-1": 387, "symmetry": "B", "area_percent_of_strongest": 12, "kinetic_energy_and_motion": "O 94%; bends H₃PO₄ groups"}, {"frequency_cm-1": 400, "symmetry": "A", "area_percent_of_strongest": 16, "kinetic_energy_and_motion": "O 97%; bends HSO₄ groups"}, {"frequency_cm-1": 409, "symmetry": "B", "area_percent_of_strongest": 3, "kinetic_energy_and_motion": "O 94%; bends HSO₄ groups"}, {"frequency_cm-1": 448, "symmetry": "B", "area_percent_of_strongest": 13, "kinetic_energy_and_motion": "O 89%; bends HSO₄ groups"}, {"frequency_cm-1": 452, "symmetry": "A", "area_percent_of_strongest": 2, "kinetic_energy_and_motion": "O 87%; bends HSO₄ groups"}, {"frequency_cm-1": 480, "symmetry": "A", "area_percent_of_strongest": 4, "kinetic_energy_and_motion": "O 72%, P 23%; bends H₃PO₄ groups"}, {"frequency_cm-1": 487, "symmetry": "B", "area_percent_of_strongest": 12, "kinetic_energy_and_motion": "O 70%, P 20%; bends H₃PO₄ groups"}, {"frequency_cm-1": 488, "symmetry": "B", "area_percent_of_strongest": 15, "kinetic_energy_and_motion": "O 74%, P 23%; bends H₃PO₄ groups"}, {"frequency_cm-1": 509, "symmetry": "A", "area_percent_of_strongest": 5, "kinetic_energy_and_motion": "O 77%, P 15%; bends H₃PO₄ groups"}, {"frequency_cm-1": 516, "symmetry": "B", "area_percent_of_strongest": 3, "kinetic_energy_and_motion": "O 70%, P 22%; bends H₃PO₄ groups"}, {"frequency_cm-1": 530, "symmetry": "A", "area_percent_of_strongest": 3, "kinetic_energy_and_motion": "O 77%, P 18%; bends H₃PO₄ groups"}, {"frequency_cm-1": 570, "symmetry": "B", "area_percent_of_strongest": 2, "kinetic_energy_and_motion": "O 78%, S 21%; bends HSO₄ groups"}, {"frequency_cm-1": 571, "symmetry": "A", "area_percent_of_strongest": 6, "kinetic_energy_and_motion": "O 76%, S 21%; bends HSO₄ groups"}, {"frequency_cm-1": 589, "symmetry": "A", "area_percent_of_strongest": 14, "kinetic_energy_and_motion": "O 70%, S 18%; bends HSO₄ groups"}, {"frequency_cm-1": 592, "symmetry": "A", "area_percent_of_strongest": 3, "kinetic_energy_and_motion": "O 74%, S 22%; bends HSO₄ groups"}, {"frequency_cm-1": 594, "symmetry": "B", "area_percent_of_strongest": 1, "kinetic_energy_and_motion": "O 70%, S 18%; bends HSO₄ groups"}, {"frequency_cm-1": 603, "symmetry": "B", "area_percent_of_strongest": 6, "kinetic_energy_and_motion": "O 79%, S 20%; bends HSO₄ groups"}, {"frequency_cm-1": 698, "symmetry": "B", "area_percent_of_strongest": 1, "kinetic_energy_and_motion": "H 88%; bends H₃PO₄ groups"}, {"frequency_cm-1": 699, "symmetry": "A", "area_percent_of_strongest": 1, "kinetic_energy_and_motion": "H 85%; bends H₃PO₄ groups"}, {"frequency_cm-1": 741, "symmetry": "A", "area_percent_of_strongest": 2, "kinetic_energy_and_motion": "H 90%; bends HSO₄ groups"}, {"frequency_cm-1": 750, "symmetry": "B", "area_percent_of_strongest": "<1", "kinetic_energy_and_motion": "H 90%; bends HSO₄ groups"}, {"frequency_cm-1": 777, "symmetry": "A", "area_percent_of_strongest": 1, "kinetic_energy_and_motion": "H 93%; bends H₃PO₄ groups"}, {"frequency_cm-1": 781, "symmetry": "B", "area_percent_of_strongest": 2, "kinetic_energy_and_motion": "H 94%; bends H₃PO₄ groups"}, {"frequency_cm-1": 811, "symmetry": "B", "area_percent_of_strongest": "<1", "kinetic_energy_and_motion": "H 93%; bends H₃PO₄ groups"}, {"frequency_cm-1": 822, "symmetry": "A", "area_percent_of_strongest": "<1", "kinetic_energy_and_motion": "H 91%; bends H₃PO₄ groups"}, {"frequency_cm-1": 881, "symmetry": "A", "area_percent_of_strongest": 7, "kinetic_energy_and_motion": "O 72%, S 24%; stretches S–O"}, {"frequency_cm-1": 885, "symmetry": "B", "area_percent_of_strongest": 3, "kinetic_energy_and_motion": "O 87%; stretches P–O symmetrically"}, {"frequency_cm-1": 897, "symmetry": "B", "area_percent_of_strongest": "<1", "kinetic_energy_and_motion": "O 78%, S 17%; stretches S–O"}, {"frequency_cm-1": 905, "symmetry": "A", "area_percent_of_strongest": 100, "kinetic_energy_and_motion": "O 92%; stretches P–O symmetrically"}, {"frequency_cm-1": 1012, "symmetry": "B", "area_percent_of_strongest": 5, "kinetic_energy_and_motion": "O 64%, P 20%; stretches P–O antisymmetrically"}, {"frequency_cm-1": 1017, "symmetry": "B", "area_percent_of_strongest": 7, "kinetic_energy_and_motion": "O 59%, P 35%; stretches P–O antisymmetrically"}, {"frequency_cm-1": 1018, "symmetry": "A", "area_percent_of_strongest": 15, "kinetic_energy_and_motion": "O 60%, P 24%; stretches P–O antisymmetrically"}, {"frequency_cm-1": 1029, "symmetry": "A", "area_percent_of_strongest": 18, "kinetic_energy_and_motion": "O 62%, P 34%; stretches P–O antisymmetrically"}, {"frequency_cm-1": 1037, "symmetry": "A", "area_percent_of_strongest": 23, "kinetic_energy_and_motion": "O 66%, P 17%"}, {"frequency_cm-1": 1060, "symmetry": "B", "area_percent_of_strongest": 13, "kinetic_energy_and_motion": "O 66%"}, {"frequency_cm-1": 1086, "symmetry": "A", "area_percent_of_strongest": 12, "kinetic_energy_and_motion": "O 53%, H 24%, P 17%"}, {"frequency_cm-1": 1144, "symmetry": "B", "area_percent_of_strongest": "<1", "kinetic_energy_and_motion": "O 54%, P 28%; stretches P–O"}, {"frequency_cm-1": 1178, "symmetry": "B", "area_percent_of_strongest": 1, "kinetic_energy_and_motion": "O 45%, H 27%, S 26%; stretches S–O antisymmetrically"}, {"frequency_cm-1": 1179, "symmetry": "A", "area_percent_of_strongest": 2, "kinetic_energy_and_motion": "H 58%, O 20%; bends H₃PO₄ groups"}, {"frequency_cm-1": 1181, "symmetry": "B", "area_percent_of_strongest": 1, "kinetic_energy_and_motion": "H 76%; bends H₃PO₄ groups"}, {"frequency_cm-1": 1189, "symmetry": "A", "area_percent_of_strongest": 4, "kinetic_energy_and_motion": "O 46%, S 26%, H 24%; stretches S–O antisymmetrically"}, {"frequency_cm-1": 1202, "symmetry": "B", "area_percent_of_strongest": 1, "kinetic_energy_and_motion": "H 62%, O 19%; bends H₃PO₄ groups"}, {"frequency_cm-1": 1205, "symmetry": "A", "area_percent_of_strongest": 2, "kinetic_energy_and_motion": "H 78%; bends H₃PO₄ groups"}, {"frequency_cm-1": 1243, "symmetry": "A", "area_percent_of_strongest": 6, "kinetic_energy_and_motion": "O 50%, S 34%, H 16%; stretches S–O antisymmetrically"}, {"frequency_cm-1": 1246, "symmetry": "B", "area_percent_of_strongest": "<1", "kinetic_energy_and_motion": "H 51%, O 27%, S 16%"}, {"frequency_cm-1": 1275, "symmetry": "B", "area_percent_of_strongest": "<1", "kinetic_energy_and_motion": "H 50%, O 28%, S 19%"}, {"frequency_cm-1": 1283, "symmetry": "A", "area_percent_of_strongest": 2, "kinetic_energy_and_motion": "H 78%; bends H₃PO₄ groups"}, {"frequency_cm-1": 1375, "symmetry": "A", "area_percent_of_strongest": 1, "kinetic_energy_and_motion": "H 81%; bends HSO₄ groups"}, {"frequency_cm-1": 1378, "symmetry": "B", "area_percent_of_strongest": "<1", "kinetic_energy_and_motion": "H 77%; bends HSO₄ groups"}, {"frequency_cm-1": 2833, "symmetry": "A", "area_percent_of_strongest": 31, "kinetic_energy_and_motion": "H 93%; stretches O–H"}, {"frequency_cm-1": 2871, "symmetry": "B", "area_percent_of_strongest": 42, "kinetic_energy_and_motion": "H 93%; stretches O–H"}, {"frequency_cm-1": 2929, "symmetry": "B", "area_percent_of_strongest": 38, "kinetic_energy_and_motion": "H 93%; stretches O–H"}, {"frequency_cm-1": 2931, "symmetry": "A", "area_percent_of_strongest": 56, "kinetic_energy_and_motion": "H 93%; stretches O–H"}, {"frequency_cm-1": 2983, "symmetry": "A", "area_percent_of_strongest": 48, "kinetic_energy_and_motion": "H 93%; stretches O–H"}, {"frequency_cm-1": 3004, "symmetry": "B", "area_percent_of_strongest": 16, "kinetic_energy_and_motion": "H 93%; stretches O–H"}, {"frequency_cm-1": 3126, "symmetry": "A", "area_percent_of_strongest": 27, "kinetic_energy_and_motion": "H 93%; stretches O–H"}, {"frequency_cm-1": 3150, "symmetry": "B", "area_percent_of_strongest": 13, "kinetic_energy_and_motion": "H 93%; stretches O–H"}], "optical_modes_by_where_symmetry_allows_them": {"Raman and infrared": "44A + 43B"}, "mean_electronic_permittivity": 2.28}, "structure": {"cell": {"a": 5.416, "b": 6.71, "c": 8.483, "beta": 96.43}, "sites": [["Na", "2a", 0.0133, 0, 0.4461], ["H", "2a", 0.0884, 0.6398, 0.927], ["H", "2a", 0.1552, 0.5504, 0.2476], ["H", "2a", 0.4325, 0.0427, 0.868], ["H", "2a", 0.4556, 0.516, 0.7761], ["P", "2a", 0.1235, 0.251, 0.8803], ["S", "2a", 0.4588, 0.2676, 0.3613], ["O", "2a", 0.0105, 0.6374, 0.2664], ["O", "2a", 0.0466, 0.7643, 0.9853], ["O", "2a", 0.1799, 0.4596, 0.8286], ["O", "2a", 0.2862, 0.2766, 0.4802], ["O", "2a", 0.2798, 0.7684, 0.5791], ["O", "2a", 0.3622, 0.1361, 0.9429], ["O", "2a", 0.3999, 0.0609, 0.2801], ["O", "2a", 0.3999, 0.4234, 0.2396]], "relaxed_in": "r²SCAN+rVV10", "starting_structure": "a calculated one from the Materials Project"}, "ground_state": {"method": "r²SCAN+rVV10", "program": "dft", "energy_above_hull_meV_per_atom": 0, "magnetic_order": "none"}, "notes_on_the_results": {"notes": ["In the vibration at 905 cm⁻¹, with the largest move of an atom taken as 0.1 Å, the first-order changes of length include 0.00 to +0.05 Å for S–O (1.45 to 1.57 Å long, and changing most at 1.57), +0.04 to +0.12 Å for P–O (1.51 to 1.57 Å long, and changing most at 1.57) and −0.08 to 0.00 Å for Na–O (2.32 to 2.68 Å long, and changing most at 2.62).", "For the three strongest lines, the sites with at least 15% of the kinetic energy are: O1 (38%) and O6 (20%) in the A line at 905 cm⁻¹; H2 (76%) in the A line at 2931 cm⁻¹; H4 (75%) in the A line at 2983 cm⁻¹. An element's sites are numbered in the structure's order.", "Polar modes are given at their transverse frequencies, with only the Raman area that is scattered within about 15 cm⁻¹ of those. Their longitudinal and oblique waves scatter at other frequencies, up to 3177 cm⁻¹, and are left out of the lines, the total and the shares."]}, "run_times": {"this_property": ["r²SCAN+rVV10 finite-difference Γ-point phonons with their ground state (30 atoms, 36 k-points): 6.4 min on 16 vCPUs (AMD EPYC).", "r²SCAN DFPT permittivity and Born charges with their ground state (30 atoms, 36 k-points, further k-points of its own for the field's response): 15 s on 16 vCPUs (AMD EPYC).", "r²SCAN DFPT Raman tensors and χ⁽²⁾ with their ground state (30 atoms, 18 k-points, 48-point k-mesh for the density and further k-points of its own for the field's response): 2.4 min on 16 vCPUs (Intel Xeon).", "Together these used 2.4 vCPU-hours."]}}